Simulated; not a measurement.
{"formula": "PdCuAg2", "space_group": "Pmma", "property": "orbital make-up of the electronic states", "method": {"name": "r²SCAN, with Löwdin's projections of the states", "program": "our DFT code", "known_error": "In our tests on 61 crystals, our DFT code and VASP agreed within 0.05 eV on a centre and 1 point on a share nine times in ten, but another choice of orbitals often changes a share by 10 to 60% of itself, and typically moves a centre by 0.1 eV, or by 0.3 for an early metal's d and 0.7 for a metal's p."}, "notes": ["Our DFT code projects the states on free atoms' orbitals, made orthogonal by Löwdin's method, and our own script averages over energy, so counts and shares are approximate.", "A shell's centre is the mean energy of the middle 80% of its filled states, over all its element's atoms, and its marks are the means around their 10% and 90% points. Its count includes its share of the bonds, so a formally empty shell has one too.", "Energies are from the Fermi level, and states are counted down to −12 eV. A shell may have gaps between its marks, so its centre is a mean and needn't be a level. Weight in a distant band can pull a mark far out, and the centre too.", "Densities of states are of both spins, and are converged to about 5%, except beside narrow peaks and in dips. Those at the Fermi level are averaged over about 0.1 eV, so beside a steep edge they take in its tail."], "caution": "Some of these results are doubtful; see the notes after them.", "values": {"filled_shells": {"Pd 4d": {"electrons_per_atom": 9.5, "centre_eV": -2.42, "lower_mark_eV": -4.6, "upper_mark_eV": -0.9}, "Cu 3d": {"electrons_per_atom": 9.8, "centre_eV": -2.2, "lower_mark_eV": -3.7, "upper_mark_eV": -1.1}, "Ag 4d": {"electrons_per_atom": 9.9, "centre_eV": -4.72, "lower_mark_eV": -6.1, "upper_mark_eV": -3.0}}, "states_at_the_fermi_level_per_eV_per_atom": 0.26, "mean_states_per_eV_per_atom_in_ranges_from_the_fermi_level": {"−1.5 to 0 eV": 1.0, "−0.3 to 0 eV": 0.31, "0 to 0.3 eV": 0.27, "0 to 1.5 eV": 0.25}, "shares_at_the_fermi_level_percent": {"Pd 4d": 22, "Cu 3d": 12, "Ag 4d": 7, "the rest": 59}, "states_at_the_fermi_level_per_eV_per_atom_of_its_element": {"Pd 4d": 0.22, "Cu 3d": 0.13, "Ag 4d": 0.036}}, "structure": {"cell": {"a": 4.034, "b": 3.786, "c": 7.996}, "sites": [["Pd", "2e", 0.25, 0, 0.1131], ["Cu", "2f", 0.25, 0.5, 0.8897], ["Ag", "2e", 0.25, 0, 0.6396], ["Ag", "2f", 0.25, 0.5, 0.3652]], "relaxed_in": "r²SCAN", "starting_structure": "a calculated one from the Alexandria database"}, "ground_state": {"method": "r²SCAN", "program": "our DFT code", "energy_above_hull_meV_per_atom": 58, "magnetic_order": "none"}, "notes_on_the_results": {"notes": ["Within 1.5 eV of the Fermi level the density of states, per eV and atom and averaged over about 0.1 eV, is highest (1.82) at −1.35 eV. Within 1.5 eV of the Fermi level it is lowest (0.20) at +0.75 eV.", "The rest of the states lies in shells that aren't named, such as most elements' outer s, or in no orbital, as between the atoms. At the Fermi level it is so large that the named shells are a poor description. Most metals' empty p shells aren't projected on, so their neighbours' counts and shares take in part of that weight."]}, "run_times": {"this_property": ["Our DFT code, r²SCAN single point with density of states (8 atoms, 405 k-points, 2,448-point k-mesh for the density of states): 24 s on 16 vCPUs (AMD EPYC)."]}}